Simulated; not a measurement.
{"formula": "Zn2Sn2AsP3", "space_group": "C2", "property": "surface energy and band edges", "of": {"face": "(1 0 0)", "termination": "half a plane of P, with ZnSn at 1.40 Å beneath it as cut"}, "method": {"name": "r²SCAN on a slab, with HSE06 for the band edges that are marked so", "program": "dft", "known_error": "In our tests on ten faces, ionisation energies were on average 0.4 eV off in HSE06 and 0.8 in r²SCAN, and up to 1.1 and 1.7 too low (MgO), and seven faces' affinities 0.3 and 0.4 eV off on average, and up to 0.9 and 1.2; the surface energy is untested."}, "notes": ["The band edges are the crystal's own, and leave out the face's states in the gap.", "The cut leaves half of one plane on each side, and a face that ends in a whole plane can have very different values.", "The cut breaks 6.2 Sn–P (2.53 Å) and 6.2 Zn–P (2.38 Å) bonds per nm², for the two new faces together.", "The slab is bare and stoichiometric. A learned potential (PET-OMat) chose its cut and starting positions, from which r²SCAN relaxed it, with its middle held. A reconstruction may have been missed.", "The values leave out spin–orbit coupling."], "values": {"surface_energy_J_per_m2": 0.86, "ionisation_energy_eV": 5.31, "electron_affinity_eV": 4.32, "ionisation_energy_hse06_eV": 5.54, "electron_affinity_hse06_eV": 4.14, "gap_at_face_eV": 0.72, "empty_surface_states_below_conduction_bottom_eV": 0.27, "tensile_surface_stress_averaged_over_directions_N_per_m": 0.9, "outer_atoms_move_out_from_slab_middle_A": {"P": 0.02}}, "structure": {"cell": {"a": 12.781, "b": 5.695, "c": 5.71, "beta": 116.55}, "sites": [["Zn", "4c", 0.1293, 0, 0.8695], ["Sn", "4c", 0.1256, 0.512, 0.379], ["As", "2a", 0, 0.229, 0], ["P", "2b", 0, 0.7797, 0.5], ["P", "4c", 0.2501, 0.2582, 0.7693]], "relaxed_in": "r²SCAN", "starting_structure": "a calculated one from the Open Quantum Materials Database", "slab": {"atoms": 64, "thickness_A": 22.9, "surface_cell": {"a": 5.69, "b": 11.42, "gamma": 90.0}}}, "ground_state": {"method": "r²SCAN", "program": "dft", "energy_above_hull_meV_per_atom": 3, "magnetic_order": "none"}, "notes_on_the_results": {"notes": ["Relaxing forms new P–P bonds of 2.24 Å.", "Another cut of this face gives 0.8 J/m², as the mean of its two sides.", "The remaining notes are on the crystal's structure and ground state.", "At its size, the gap in r²SCAN is typically 20 to 40% too narrow, by our tests, and can be under half the real one."]}, "run_times": {"this_property": ["The learned potential PET-OMat, first guess at the structure, which DFT may not use (8 atoms): 9 s on 4 vCPUs (Intel Xeon).", "The learned potential PET-OMat, screening and relaxations of candidate slabs, 4 runs (at most 128 atoms): from 48 s (1 face) to 3.5 min (15 faces) on 16 vCPUs (Intel Xeon), summing to 6.0 min.", "r²SCAN single point, 32 runs: from 14 s (16 atoms, 105 k-points) to 6.4 min (64 atoms, 48 k-points, cell with vacuum) on 16 vCPUs (AMD EPYC), summing to 49 min.", "r²SCAN single point, 3 runs: from 13 s (8 atoms, 175 k-points) to 54 s (16 atoms, 90 k-points) on 4 vCPUs (AMD EPYC), summing to 87 s.", "r²SCAN relaxation in a fixed cell, 12 runs (cell with vacuum): from 53 s (48 atoms, 8 k-points, 5 steps) to 5.2 min (64 atoms, 24 k-points, 7 steps) on 16 vCPUs (AMD EPYC), summing to 27 min.", "HSE06 single point with band energies (8 atoms, 75 k-points, bands at 3 k-points): 26 s on 16 vCPUs (Intel Xeon).", "r²SCAN single point with band energies, 2 runs (8 atoms, bands at 1 k-point): 11 s (75 k-points) and 14 s (5×5×5 k-mesh) on 4 vCPUs (AMD EPYC).", "r²SCAN single point with band energies, 3 runs (64 atoms, 15 k-points, cell with vacuum): from 1.9 min (bands at 18 k-points) to 2.8 min (bands at 22 k-points) on 16 vCPUs (AMD EPYC), summing to 6.9 min.", "HSE06 single point, 5 runs (48 atoms, 6 k-points, cell with vacuum): 39 min to 2.4 h each on 16 vCPUs (AMD EPYC), summing to 7.0 h.", "Together these used 136 vCPU-hours.", "These runs were for 7 cuts of its faces together."]}}